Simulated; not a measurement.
{"formula": "TaMoB2", "space_group": "Amm2", "property": "Bader charges", "method": {"name": "r²SCAN, with Bader's analysis of the density", "program": "our DFT code", "known_error": "In our tests on over 100 crystals, our DFT code's and VASP's mean charges of an element differed by 0.01 e in the median, and by about 0.3 e at most, in perchlorates, where our DFT code's match a calculation with all the electrons."}, "notes": ["Sites are numbered by element in the order of the structure's list, and are given only where an element's atoms differ by 0.05 e or more.", "A Bader charge is not an oxidation state: in a salt it's usually smaller, and in an alloy it also counts how the atoms share the space.", "Our own script averages the atoms' charges, and gives any maximum of the density on a bond between two like atoms of a non-metal or metalloid to those atoms.", "Electrons between the atoms, as in an electride, count as an atom's unless the density has a maximum there.", "The values leave out spin–orbit coupling."], "structure": {"cell": {"a": 3.117, "b": 3.225, "c": 8.557}, "sites": [["Ta", "2a", 0, 0, 0], ["Mo", "2b", 0.5, 0, 0.2908], ["B", "2a", 0, 0, 0.7064], ["B", "2b", 0.5, 0, 0.587]], "relaxed_in": "r²SCAN", "starting_structure": "a calculated one from the Materials Project"}, "values": {"mean_charges_e": {"Ta": 1.33, "Mo": 0.56, "B": -0.95}, "charges_of_unlike_sites_e": {"B1": -0.88, "B2": -1.01}, "mean_basin_volumes_Å3": {"Ta": 12.1, "Mo": 13.3, "B": 8.8}}, "ground_state": {"method": "r²SCAN", "program": "our DFT code", "energy_above_hull_meV_per_atom": 0, "magnetic_order": "none"}, "run_times": {"this_property": ["Our DFT code, r²SCAN single point with Bader charges (4 atoms, 5,040 k-points): 33 s on 4 vCPUs (AMD EPYC)."]}}